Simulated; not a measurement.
{"formula": "AuScTe2", "space_group": "P2_1/c", "property": "one free layer's structure and bands, and the energy to peel it off the crystal", "method": {"name": "r²SCAN+rVV10, with HSE06 for the gap that is marked so", "program": "dft", "known_error": "In our tests its exfoliation energies lay within the wide scatter of measurements for three crystals and 35% under the one measurement for a fourth, the gaps of 11 monolayers were on average a fifth narrower than tunnelling spectra give on a substrate (which itself narrows them), and the ionisation energies of three dichalcogenides were within 0.15 eV of the usual values on a substrate, so that with the narrow gaps their affinities came out 0.4 to 0.6 eV too large, while wide-gap BN's ionisation energy was 1.5 eV too small. Those tests were all without HSE06."}, "notes": ["The layer's other figures leave out spin–orbit coupling.", "The shortest contact between the crystal's layers is Te–Te.", "The layer was relaxed with about 14 Å of vacuum between its images, keeping its symmetry, and wasn't tested for distortions or unstable vibrations. Its cell is converged to about 0.3% by its stress, with any steps made between relaxations in fixed cells.", "The space group and the ground state are the bulk crystal's, as are the sizes of the errors in the later notes, though their warnings about the method hold for the layer too.", "The remaining notes are on the crystal's structure and ground state.", "Without spin–orbit coupling, a narrow gap in r²SCAN+rVV10 of a compound of Sb, Te, Hg or Tl can be too wide as well as too narrow.", "With spin–orbit coupling a gap in r²SCAN+rVV10 is usually too narrow, so it needn't be nearer the real one than the gap without."], "caution": "Some of these results are doubtful; see the notes after them.", "structure": {"free_layer": {"layer_group_in_its_standard_setting": "p2_1/b11", "cell": {"a": 7.087, "b": 8.733, "gamma": 90.0}, "columns": ["element", "x", "y", "height_Å"], "atoms": [["Au", 0.157, 0.0119, -0.845], ["Au", 0.343, 0.5119, -0.845], ["Au", 0.657, 0.4881, 0.845], ["Au", 0.843, 0.9881, 0.845], ["Sc", 0.5423, 0.7966, -0.313], ["Sc", 0.9577, 0.2966, -0.313], ["Sc", 0.0423, 0.7034, 0.313], ["Sc", 0.4577, 0.2034, 0.313], ["Te", 0.2458, 0.2577, -2.351], ["Te", 0.2542, 0.7577, -2.351], ["Te", 0.7164, 0.0638, -1.656], ["Te", 0.7836, 0.5638, -1.656], ["Te", 0.2164, 0.4362, 1.656], ["Te", 0.2836, 0.9362, 1.656], ["Te", 0.7458, 0.2423, 2.351], ["Te", 0.7542, 0.7423, 2.351]], "relaxed_in": "r²SCAN+rVV10"}, "bulk_crystal": {"cell": {"a": 8.34, "b": 7.052, "c": 8.761, "beta": 118.1}, "sites": [["Au", "4e", 0.1172, 0.156, 0.0641], ["Sc", "4e", 0.0421, 0.5413, 0.8158], ["Te", "4e", 0.2247, 0.7181, 0.1637], ["Te", "4e", 0.3203, 0.2475, 0.4012]], "relaxed_in": "r²SCAN+rVV10", "starting_structure": "a calculated one from the Alexandria database"}}, "values": {"exfoliation_energy_meV_per_Å2": 17.9, "exfoliation_energy_meV_per_atom": 69, "layer_band_gap_eV": 0.89, "layer_gap_is_direct": true, "layer_valence_top_at": "Γ", "layer_conduction_bottom_at": "Γ", "layer_band_gap_hse06_eV": 1.35, "layer_band_gap_with_spin_orbit_eV": 0.83, "layer_ionisation_energy_eV": 5.31, "layer_electron_affinity_eV": 4.42, "layer_magnetic_order": "none", "layer_thickness_between_outermost_nuclei_Å": 4.7, "layer_strain_when_freed_percent": {"least": -0.3, "greatest": 0.5}, "layer_spacing_in_the_crystal_Å": 7.36, "shortest_contact_between_layers_Å": 3.92}, "ground_state": {"method": "r²SCAN+rVV10", "program": "dft", "energy_above_hull_meV_per_atom": 82, "magnetic_order": "none"}, "notes_on_the_results": {"notes": ["Where the edges lie is less sure than the gap, since other valleys may come close.", "In HSE06, by the DFT code, at the same positions and without spin–orbit coupling, the layer's gap is 1.35 eV, direct or nearly so. The crystal's gap in HSE06 is 1.13 eV.", "In the DFT code's r²SCAN+rVV10, the layer's gap is 0.83 eV with spin–orbit coupling and 0.89 eV without."]}, "run_times": {"this_property": ["r²SCAN+rVV10 single point, 11 runs (16 atoms): from 10 s to 17 s (both of those: 100 k-points) on 16 vCPUs, summing to 2.3 min.", "r²SCAN+rVV10 single point (16 atoms, 12 k-points, cell with vacuum): 31 s on 4 vCPUs (AMD EPYC).", "r²SCAN+rVV10 relaxation in a fixed cell, 4 runs (16 atoms, 20 k-points, cell with vacuum): from 15 s (5 steps) to 41 s (4 steps) on 16 vCPUs, summing to 1.7 min.", "r²SCAN+rVV10 single point with band energies, 4 runs (16 atoms, 20 k-points, cell with vacuum): from 12 s (bands at 10 k-points) to 44 s (bands at 49 k-points) on 16 vCPUs, summing to 1.8 min.", "HSE06 single point with band energies, 2 runs (16 atoms): 42 s (36 k-points, bands at 4 k-points) and 44 s (4 k-points, bands at 1 k-point, cell with vacuum) on 32 vCPUs.", "r²SCAN+rVV10+SOC single point with band energies (16 atoms, 12 k-points, bands at 12 k-points, cell with vacuum): 41 s on 16 vCPUs (AMD EPYC).", "Together these used 2.5 vCPU-hours."]}}